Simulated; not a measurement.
{"formula": "La6SeCl8", "space_group": "R-3", "property": "one free layer's structure and bands, and the energy to peel it off the crystal", "method": {"name": "r²SCAN+rVV10", "program": "dft", "known_error": "In our tests its exfoliation energies lay within the wide scatter of measurements for three crystals and 35% under the one measurement for a fourth, and of gapless layers only graphene has been compared, whose work function it put 0.3 eV too low."}, "notes": ["The layer's values leave out spin–orbit coupling.", "The shortest contact between the crystal's layers is Cl–Cl.", "The layer was relaxed with about 14 Å of vacuum between its images, keeping its symmetry, and wasn't tested for distortions or unstable vibrations. Its cell is converged to about 0.3% by its stress, with any steps made between relaxations in fixed cells.", "The space group and the ground state are the bulk crystal's, as are the sizes of the errors in the later notes, though their warnings about the method hold for the layer too."], "structure": {"free_layer": {"layer_group_in_its_standard_setting": "p-31m", "cell": {"a": 7.141, "b": 7.141, "gamma": 120.0}, "columns": ["element", "x", "y", "height_Å"], "atoms": [["La", 0.0, 0.3425, -1.643], ["La", 0.3425, 0.0, -1.643], ["La", 0.6575, 0.6575, -1.643], ["La", 0.0, 0.6575, 1.643], ["La", 0.3425, 0.3425, 1.643], ["La", 0.6575, 0.0, 1.643], ["Se", 0.0, 0.0, 0.0], ["Cl", 0.0, 0.6744, -3.345], ["Cl", 0.3256, 0.3256, -3.345], ["Cl", 0.6744, 0.0, -3.345], ["Cl", 0.3333, 0.6667, 0.0], ["Cl", 0.6667, 0.3333, 0.0], ["Cl", 0.0, 0.3256, 3.345], ["Cl", 0.3256, 0.0, 3.345], ["Cl", 0.6744, 0.6744, 3.345]], "relaxed_in": "r²SCAN+rVV10"}, "bulk_crystal": {"cell": {"a": 7.196, "c": 27.819}, "sites": [["La", "18f", 0.0009, 0.3426, 0.9417], ["Se", "3a", 0, 0, 0], ["Cl", "6c", 0, 0, 0.3336], ["Cl", "18f", 0.0013, 0.3259, 0.1183]], "relaxed_in": "r²SCAN+rVV10", "starting_structure": "a calculated one from the Alexandria database"}}, "values": {"exfoliation_energy_meV_per_Å2": 14.3, "exfoliation_energy_meV_per_atom": 43, "layer_band_gap_eV": 0.0, "layer_states_at_fermi_level_per_eV_per_atom": 0.48, "layer_work_function_eV": 3.83, "layer_magnetic_order": "none", "layer_thickness_between_outermost_nuclei_Å": 6.69, "layer_strain_when_freed_percent": -0.8, "layer_spacing_in_the_crystal_Å": 9.27, "shortest_contact_between_layers_Å": 3.58}, "ground_state": {"method": "r²SCAN+rVV10", "program": "dft", "energy_above_hull_meV_per_atom": 62, "magnetic_order": "none"}, "run_times": {"this_property": ["r²SCAN+rVV10 single point, 10 runs (15 atoms): from 17 s (64 k-points, cell with vacuum) to 84 s (448 k-points) on 16 vCPUs, summing to 7.2 min.", "r²SCAN+rVV10 relaxation in a fixed cell, 3 runs (15 atoms, 64 k-points, cell with vacuum, 4 steps): 12 to 20 s each on 16 vCPUs (Intel Xeon), summing to 46 s.", "r²SCAN+rVV10 single point with band energies (15 atoms, 64 k-points, bands at 46 k-points, cell with vacuum): 26 s on 16 vCPUs (Intel Xeon).", "Together these used 2.2 vCPU-hours."]}}